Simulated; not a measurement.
{"formula": "Ti3NiPt2", "space_group": "Cmmm", "property": "relaxed structure and formation energy", "method": {"name": "r²SCAN", "program": "dft", "known_error": "On alloys and other crystals with few anions or none in our tests, it missed measured formation enthalpies by 0.05 eV per atom and volumes by 1.5% on average. Its competing phases and elements may have used any of our builds. Put on one zero, their energies agreed within 0.13 meV per atom in nine of ten, but about one magnetic run in fifty ended in another state."}, "notes": ["A learned potential took the relaxation's first steps, and DFT finished it. No distortion of lower symmetry was looked for, except any that an order of spins or orbitals brings, so the crystal may be unstable against one.", "The values with spin–orbit coupling rest on a further run, with no atom moved and the spins started along c. All the others leave it out.", "The hull is built from a list of measured and predicted phases of these elements, in the same method. Most of those were relaxed by a learned potential and then loosely by DFT, which in a few left the potential's cell as it was.", "In our tests the cohesive energies of 22 transition metals missed by 0.4 eV per atom on average, and a compound carries its elements' errors in proportion.", "The states at the Fermi level are averaged over about 0.1 eV.", "A label such as Ti1 counts that element's sites, in the structure's order.", "The formation energy is relative to ω-Ti (lower in r²SCAN than its usual form), ferromagnetic fcc Ni and fcc Pt.", "Our list of phases has no other structure of this formula, so none was compared.", "r²SCAN can give a metal moments that are too large, or that the real one lacks, and can choose the wrong order."], "values": {"formation_energy_eV_per_atom": -0.776, "energy_above_hull_meV_per_atom": 47, "cohesive_energy_eV_per_atom": 5.79, "band_gap_eV": 0.0, "states_at_fermi_level_per_eV_per_atom": 0.67, "unenhanced_sommerfeld_coefficient_mJ_per_K2_per_mol_of_atoms": 1.59, "density_g_per_cm3": 11.17, "volume_Å3_per_atom": 14.69, "magnetic_order": "antiferromagnetic", "kind_of_order_is_decided_in_this_method": true, "net_moment_μB_per_formula_unit": 0.0, "formation_energy_with_spin_orbit_eV_per_atom": -0.773, "band_gap_with_spin_orbit_eV": 0.0, "states_at_fermi_level_with_spin_orbit_per_eV_per_atom": 0.69, "dimensions_of_bonding": 3, "is_polar": false, "nearest_neighbours_Å": {"Ti–Ni": 2.7, "Ti–Pt": 2.71}, "neighbours": {"Ti1": "4 Pt at 2.71 Å, 4 Ni at 2.74 Å and 4 Ti at 2.74 Å [cuboctahedron]", "Ti2": "2 Ni at 2.70 Å, 6 Pt (4 at 2.74 and 2 at 2.80 Å) and 4 Ti (2 at 2.74 and 2 at 2.85 Å) [cuboctahedron]", "Ni": "8 Ti (4 at 2.70 and 4 at 2.74 Å) and 4 Pt at 2.75 Å [cuboctahedron]", "Pt": "8 Ti (2 at 2.71, 4 at 2.74 and 2 at 2.80 Å), 2 Ni at 2.75 Å and 2 Pt at 2.84 Å [cuboctahedron]"}, "shortest_distances_of_other_pairs_Å": {"Ni–Ni": 3.81}, "lowest_mixture_of_other_formulas": [{"formula": "Ti5Pt3", "space_group": "P-4m2", "share_of_atoms": 0.444, "formation_energy_eV_per_atom": -0.866, "structure_is_by_analogy": true}, {"formula": "TiPt", "space_group": "P2_1/m", "share_of_atoms": 0.333, "formation_energy_eV_per_atom": -1.005, "structure_is_by_analogy": true}, {"formula": "TiNi3", "space_group": "P6_3/mmc", "share_of_atoms": 0.222, "formation_energy_eV_per_atom": -0.465, "structure_is_from": "the Materials Project"}], "energy_above_that_mixture_meV_per_atom": 47}, "structure": {"cell": {"a": 3.927, "b": 11.779, "c": 3.809}, "sites": [["Ti", "2a", 0, 0, 0], ["Ti", "4i", 0, 0.3378, 0], ["Ni", "2c", 0.5, 0, 0.5], ["Pt", "4j", 0, 0.1631, 0.5]], "relaxed_in": "r²SCAN", "before_relaxation": {"source": "a calculated one from the Alexandria database", "space_group": "Cmmm", "cell": {"a": 3.952, "b": 11.856, "c": 3.815}, "sites": [["Ti", "2a", 0, 0, 0], ["Ti", "4i", 0, 0.3378, 0], ["Ni", "2c", 0.5, 0, 0.5], ["Pt", "4j", 0, 0.1627, 0.5]]}}, "run_times": {"relaxation_and_ground_state": ["The learned potential PET-OMat, first guess at the structure, which DFT may not use (6 atoms): 10 s on 4 vCPUs (AMD EPYC).", "r²SCAN single point, 13 runs: from 9 s (6 atoms, 480 k-points, light settings) to 36 s (12 atoms, 240 k-points, spin-polarised, light settings) on 4 vCPUs (AMD EPYC), summing to 4.6 min.", "r²SCAN single point, 6 runs (12 atoms, spin-polarised): from 13 s (288 k-points, light settings) to 24 s (270 k-points, light settings) on 16 vCPUs (AMD EPYC), summing to 1.9 min.", "r²SCAN relaxation (6 atoms, 400 k-points, spin-polarised, 6 steps): 13 s on 16 vCPUs (AMD EPYC).", "r²SCAN single point (12 atoms, 288 k-points, spin-polarised, light settings): 21 s on 16 vCPUs (AMD EPYC).", "r²SCAN single point (12 atoms, 240 k-points, spin-polarised, light settings): 7.5 min on 4 vCPUs (AMD EPYC).", "r²SCAN single point with band energies (12 atoms, 540 k-points, bands at 204 k-points, spin-polarised): 41 s on 16 vCPUs (AMD EPYC).", "r²SCAN single point with density of states (12 atoms, 96 k-points, 768-point k-mesh for the density of states, spin-polarised): 18 s on 16 vCPUs (AMD EPYC).", "r²SCAN+SOC single point with density of states (12 atoms, 96 k-points, 768-point k-mesh for the density of states): 47 s on 16 vCPUs (AMD EPYC).", "Together these used 1.9 vCPU-hours."]}}